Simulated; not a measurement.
{"formula": "Mg2Ag9Sn", "space_group": "P4/mmm", "property": "relaxed structure and formation energy", "method": {"name": "r²SCAN", "program": "dft", "known_error": "On alloys and other crystals with few anions or none in our tests, it missed measured formation enthalpies by 0.05 eV per atom and volumes by 1.5% on average. Its competing phases and elements may have used any of our builds. Put on one zero, their energies agreed within 0.13 meV per atom in nine of ten, but about one magnetic run in fifty ended in another state."}, "notes": ["A learned potential took the relaxation's first steps, and DFT finished it. No distortion of lower symmetry was looked for, except any that an order of spins or orbitals brings, so the crystal may be unstable against one.", "The values with spin–orbit coupling rest on a further run, with no atom moved. All the others leave it out.", "The hull is built from a list of measured and predicted phases of these elements, in the same method. Most of those were relaxed by a learned potential and then loosely by DFT, which in a few left the potential's cell as it was.", "In our tests the cohesive energies of 22 transition metals missed by 0.4 eV per atom on average, and a compound carries its elements' errors in proportion.", "The states at the Fermi level are averaged over about 0.1 eV.", "A label such as Ag1 counts that element's sites, in the structure's order.", "The formation energy is relative to hcp Mg, fcc Ag and grey Sn.", "Our list of phases has no other structure of this formula, so none was compared.", "r²SCAN puts grey tin, the reference for Sn, about 0.1 eV per atom too far below white tin, the metal (against the real difference in Mehl et al., arXiv:2010.07168). So a metal's formation energy can be about 0.1 eV too high for each Sn atom, as our fit to measured intermetallics also finds, with a wide scatter. That changes its energy above the hull only where elemental Sn is a competing phase."], "structure": {"cell": {"a": 4.185, "c": 12.266}, "sites": [["Mg", "2g", 0, 0, 0.3367], ["Ag", "1c", 0.5, 0.5, 0], ["Ag", "2e", 0, 0.5, 0.5], ["Ag", "2h", 0.5, 0.5, 0.3372], ["Ag", "4i", 0, 0.5, 0.1736], ["Sn", "1a", 0, 0, 0]], "relaxed_in": "r²SCAN", "before_relaxation": {"source": "a calculated one from the Alexandria database", "space_group": "P4/mmm", "cell": {"a": 4.152, "c": 12.864}, "sites": [["Mg", "2g", 0, 0, 0.3358], ["Ag", "1c", 0.5, 0.5, 0], ["Ag", "2e", 0, 0.5, 0.5], ["Ag", "2h", 0.5, 0.5, 0.3361], ["Ag", "4i", 0, 0.5, 0.1741], ["Sn", "1a", 0, 0, 0]]}}, "values": {"formation_energy_eV_per_atom": -0.069, "energy_above_hull_meV_per_atom": 18, "cohesive_energy_eV_per_atom": 2.78, "band_gap_eV": 0.0, "states_at_fermi_level_per_eV_per_atom": 0.24, "unenhanced_sommerfeld_coefficient_mJ_per_K2_per_mol_of_atoms": 0.57, "density_g_per_cm3": 8.8, "volume_Å3_per_atom": 17.91, "magnetic_order": "none", "formation_energy_with_spin_orbit_eV_per_atom": -0.069, "band_gap_with_spin_orbit_eV": 0.0, "states_at_fermi_level_with_spin_orbit_per_eV_per_atom": 0.24, "dimensions_of_bonding": 3, "is_polar": false, "nearest_neighbours_Å": {"Ag–Ag": 2.89, "Mg–Ag": 2.9, "Ag–Sn": 2.96}, "neighbours": {"Mg": "12 Ag (8 at 2.90 and 4 at 2.96 Å) [cuboctahedron]", "Ag1": "4 Sn at 2.96 Å and 8 Ag at 2.99 Å [cuboctahedron]", "Ag2": "8 Ag (4 at 2.89 and 4 at 2.96 Å) and 4 Mg at 2.90 Å [cuboctahedron]", "Ag3": "8 Ag (4 at 2.89 and 4 at 2.90 Å) and 4 Mg at 2.96 Å [cuboctahedron]", "Ag4": "2 Mg at 2.90 Å, 8 Ag (2 at 2.90, 4 at 2.96 and 2 at 2.99 Å) and 2 Sn at 2.99 Å [cuboctahedron]", "Sn": "12 Ag (4 at 2.96 and 8 at 2.99 Å) [cuboctahedron]"}, "lowest_mixture_of_other_formulas": [{"formula": "Mg3Ag13", "space_group": "P4mm", "share_of_atoms": 0.889, "formation_energy_eV_per_atom": -0.098, "structure_is_by_analogy": true}, {"formula": "Sn", "share_of_atoms": 0.083}, {"formula": "Ag", "share_of_atoms": 0.028}], "energy_above_that_mixture_meV_per_atom": 18}, "notes_on_the_results": {"notes": ["The relaxed crystal is itself among the listed phases, one from Alexandria.", "No lower state came from starting with parallel spins."]}, "run_times": {"relaxation_and_ground_state": ["The learned potential PET-MAD, first guess at the structure, which DFT may not use (12 atoms): 19 s on 4 vCPUs (AMD EPYC).", "r²SCAN single point, 5 runs (12 atoms): from 14 s (144 k-points, light settings) to 36 s (384 k-points) on 4 vCPUs (Intel Xeon), summing to 2.2 min.", "r²SCAN relaxation, 2 runs (12 atoms): 8 s (243 k-points, 9 steps) and 9 s (384 k-points, 6 steps) on 16 vCPUs (AMD EPYC).", "r²SCAN single point with band energies (12 atoms, 196 k-points, bands at 121 k-points): 19 s on 16 vCPUs (Intel Xeon).", "r²SCAN single point with density of states (12 atoms, 147 k-points, 1,176-point k-mesh for the density of states): 17 s on 16 vCPUs (Intel Xeon).", "r²SCAN+SOC single point with density of states (12 atoms, 147 k-points, 1,176-point k-mesh for the density of states): 55 s on 16 vCPUs (Intel Xeon).", "Together these used 39 vCPU-minutes."]}}